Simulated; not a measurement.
{"formula": "NpCl2F2", "space_group": "P-1", "property": "altermagnetism and spin splitting", "method": {"name": "r²SCAN+rVV10", "program": "dft", "known_error": "Its classing of a given order agreed with a second analysis for all 137 antiferromagnets in our tests, so it is as sure as the calculated order and structure."}, "notes": ["The values leave out spin–orbit coupling.", "The remaining notes are on the crystal's structure and ground state.", "A partly filled 5f shell has several states in r²SCAN, and a calculation can end in one that is up to 0.1 eV per atom above the lowest, with another gap and another ranking of the magnetic orders. An order of the 5f electrons can distort a crystal far more here than it really does: in our tests it strained a cubic one by 3.5%.", "The moments on neptunium are the spins alone, without the orbital moment, which opposes the spin and is usually as large or larger. The real moments on neptunium, and their order, may be quite different, or they may vanish.", "r²SCAN puts the filled 5f levels of neptunium too high and the empty ones too low, so the real gap may be much wider than r²SCAN's, as it was by 1.5 to 2 eV in our tests of three dioxides.", "With spin–orbit coupling a gap in r²SCAN+rVV10 is usually too narrow, so it needn't be nearer the real one than the gap without.", "r²SCAN+rVV10 can choose the wrong magnetic order, or give one to a crystal that really has none."], "structure": {"cell": {"a": 6.192, "b": 6.228, "c": 6.298, "alpha": 108.99, "beta": 90.91, "gamma": 106.91}, "sites": [["Np", "2i", 0.2214, 0.2957, 0.0358], ["Cl", "2i", 0.0044, 0.6279, 0.2794], ["Cl", "2i", 0.4488, 0.1915, 0.297], ["F", "2i", 0.0834, 0.9126, 0.8252], ["F", "2i", 0.4921, 0.6696, 0.1692]], "relaxed_in": "r²SCAN+rVV10", "starting_structure": "a calculated one, made by putting other elements into a structure from the Materials Project or the Crystallography Open Database and relaxing it with the learned potential PET-OMat"}, "values": {"is_altermagnet": false, "largest_spin_moment_within_a_sphere_μB": 2.61}, "ground_state": {"method": "r²SCAN+rVV10", "program": "dft", "energy_above_hull_meV_per_atom": 68, "magnetic_order": "antiferromagnetic"}, "notes_on_the_results": {"notes": ["In the calculated order, spins are opposed in all of the Np–Np pairs at 3.78 Å and in all at 4.35 Å. The real crystal's pattern can be another.", "It isn't an altermagnet, since an inversion takes one spin's atoms to the other's, which makes the two spins' bands the same at every k-point. None of the orders that were searched is one.", "The remaining notes are on the crystal's structure and ground state.", "The crystal's relaxation began in space group C2/m with 10 atoms in the primitive cell, and didn't keep that symmetry."]}}